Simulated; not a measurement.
{"material": "amorphous SiO₂/largely crystalline HfO₂ with an oxide layer of Bi, at 10.9×10¹⁴ cations/cm²", "family": "thinner and thicker dipole layers between amorphous silica and largely crystalline hafnia", "design": {"dopant": "Bi", "codopant": null, "share": 50, "cations": 12}, "added_cations_1e14_per_cm2": {"Bi": 10.88}, "method": "Learned potentials made this structure. NEP89 quenched the two films, and PET-MAD relaxed them, and then, with every mass set to 25 u, melted the middle of the stack at 5000 K, held it at 3200 K for 4.5 ps, cooled it to 1400 K in 9 ps and then to 100 K, and relaxed it. r²SCAN at 500 eV (PAW, Γ point, dipole correction) then relaxed it for up to 12 steps, towards 0.12 eV/Å. Atoms tagged 0 stayed where the potentials put them, and those tagged 2 moved as one body. The undoped stacks' and crystalline oxides' values were calculated beforehand in the DFT code, with the same PAW files. A threshold shift is the vacuum step of a blank, which is the same stack with a layer of HfO₂, less this stack's. The blank's layer has as many cations as this one. What HSE06 adds to the blank is taken from a blank with eight. No cell was tested for whether bonds still join the silica to the hafnia.", "check_against_measurements": "At this dose the method failed its check. With La, Al and Y, mean shifts from the blank were 0.37 V off, where predicting no shift gives 0.29, though the three came out in the measured order. From the stack with no layer, which wasn't the check's zero, they were 0.20 V off. The measured values were interpolated or scaled from other doses, and the other elements and quantities are unchecked at this one. No measured shift was compared for Bi.", "limits": "There is no silicon channel, gate metal or fixed charge, and the layer was put at the interface by hand. The potentials have no explicit long-range electrostatics. PET-MAD's energies favour large dipoles more than r²SCAN's do, so it probably exaggerates differences between layers. The slab's free faces can set its gap. The melt's height is fixed by an assumed volume for each oxide, which the added thickness mostly repeats.", "note": "This is one small glass. Its step scatters from glass to glass by 0.6 to 1.2 V, depending on the layer, so only the mean of many is a prediction. A state's shares are as the DFT code divides it among the atoms, and another division would give other shares.", "zero_of_the_shifts": "The blank only adds HfO₂ to HfO₂, which should shift nothing, yet its vacuum step lies 0.41 ± 0.05 V from that of the stack with no layer, for an unknown cause. So the zero of these shifts is unsure by about that much, and those from the blank were mostly more negative than the measured ones.", "threshold_shift_of_all_cells_V": {"mean": -0.987, "standard_error": 0.062, "cells": 127, "mean_from_the_stack_with_no_layer": -0.577}, "r2SCAN": {"vacuum_step_hafnia_less_silica_eV": -0.671, "slab_gap_eV": 3.438, "highest_filled_state_shares": {"Si": 0.0, "O": 0.86, "Hf": 0.03, "Bi": 0.11}, "lowest_empty_state_shares": {"Si": 0.01, "O": 0.45, "Hf": 0.01, "Bi": 0.53}, "threshold_shift_V": 0.028, "largest_force_left_eV_per_angstrom": 0.101, "dopants": {"Bi": {"effective_coordination_number": 3.67, "oxygen_bond_angstrom": 2.191, "share_of_its_oxygens_on_Si": 0.25, "share_of_its_oxygens_on_Hf": 0.56}}, "Si_O_Si_bridges": 44, "oxygens_on_one_Si": 8, "O_O_bonds": 0}, "structure_from_the_learned_potentials": {"cell_angstrom": [10.5, 10.5, 32.0], "elements": "Si Si O O Si O Si O Si Si O O O O O O Si O O Si O O Si O O O O O Si O O O O Si O O Si Si O O Si O Si Si O O Si Si O O O O O O Si O O O O O O O Si O O Si O Si Si O O Si O O O O O O Hf O Hf O O O Hf O O O O O O O Hf O O Hf O O O Hf O Hf Hf Hf Hf O Hf O Hf Hf O Hf O O O O O Hf O O Hf Hf O O Hf Hf O O O O O O O O O Hf Hf O O O Hf O Hf Hf O O O Bi Bi Bi Bi Bi Bi Bi O O O O O Bi O O O Bi O Bi Bi O O O Bi O O O", "tags": "010100001110000111011110010011111110011000011100010101100011100111101110222111122111211111221222111121221221211221212112212121111211122211211112111111111111111111111111111111", "positions_angstrom": [[4.026, 0.804, 6.358], [9.332, 3.504, 10.802], [7.85, 9.579, 5.512], [6.909, 7.206, 10.341], [6.425, 9.243, 6.27], [7.815, 1.216, 8.726], [9.622, 6.257, 6.187], [5.628, 2.714, 9.005], [1.224, 7.689, 14.982], [2.734, 1.343, 11.549], [7.963, 3.87, 14.487], [0.784, 2.546, 5.667], [5.471, 4.987, 5.718], [0.204, 5.222, 5.487], [9.85, 6.064, 7.806], [4.484, 6.865, 8.997], [6.897, 2.048, 9.759], [2.202, 9.615, 9.454], [6.724, 6.075, 7.779], [6.058, 6.395, 9.234], [10.186, 4.446, 9.83], [3.492, 4.759, 10.254], [9.394, 3.66, 13.741], [9.876, 7.841, 5.84], [8.093, 5.905, 5.678], [4.971, 4.279, 14.129], [2.8, 4.302, 5.606], [1.184, 4.244, 7.68], [7.271, 7.549, 11.92], [6.338, 1.014, 10.933], [1.642, 6.269, 9.243], [2.326, 1.629, 9.948], [3.88, 2.352, 12.042], [4.732, 4.082, 9.315], [5.935, 4.954, 9.929], [3.598, 0.368, 7.891], [8.024, 10.09, 8.635], [3.156, 6.345, 9.851], [1.974, 9.002, 15.57], [4.524, 2.376, 6.202], [1.084, 0.961, 5.97], [5.212, 10.276, 5.886], [9.383, 9.387, 6.082], [9.712, 8.838, 13.055], [9.327, 4.259, 12.227], [4.906, 9.439, 10.137], [1.238, 4.073, 6.068], [2.177, 0.593, 8.68], [4.113, 4.438, 7.859], [6.454, 8.985, 12.196], [6.049, 7.687, 5.871], [0.564, 8.054, 13.506], [2.629, 0.649, 5.489], [7.782, 9.602, 10.137], [10.378, 1.274, 12.326], [6.734, 9.429, 7.872], [9.28, 9.691, 7.687], [1.032, 0.646, 7.558], [7.8, 3.22, 10.388], [1.458, 1.618, 12.53], [3.084, 7.595, 10.936], [10.432, 10.447, 5.389], [4.257, 4.004, 6.301], [9.975, 2.014, 10.936], [0.053, 7.173, 15.981], [3.332, 9.174, 10.552], [8.859, 7.841, 12.077], [0.467, 5.274, 8.7], [6.308, 9.864, 10.841], [6.764, 6.418, 12.934], [10.124, 10.2, 12.222], [6.55, 6.152, 6.185], [5.394, 9.802, 25.8], [7.86, 8.383, 24.457], [2.844, 9.926, 25.913], [6.714, 8.774, 20.631], [5.044, 2.75, 21.802], [9.747, 8.974, 20.966], [9.834, 10.049, 18.958], [10.367, 9.953, 25.956], [9.696, 1.379, 25.603], [3.875, 6.309, 22.051], [0.168, 8.324, 23.988], [1.168, 9.02, 19.202], [9.462, 4.716, 25.47], [1.213, 6.627, 22.194], [7.279, 4.224, 21.313], [6.484, 6.674, 22.213], [5.188, 7.021, 19.731], [0.147, 4.578, 23.782], [2.955, 6.583, 25.84], [7.884, 4.531, 24.286], [4.91, 8.054, 21.635], [0.459, 3.042, 25.749], [8.328, 6.409, 25.931], [6.615, 9.987, 24.23], [2.019, 6.475, 19.775], [4.68, 1.502, 14.995], [5.358, 4.839, 23.831], [1.365, 2.33, 20.014], [5.423, 1.327, 23.994], [1.305, 8.366, 21.107], [4.099, 8.265, 25.351], [1.788, 3.038, 24.224], [9.678, 0.638, 22.201], [2.611, 8.292, 23.937], [1.5, 9.989, 24.306], [3.488, 0.338, 17.024], [4.15, 1.079, 25.604], [3.058, 10.002, 18.93], [8.924, 6.391, 22.794], [9.521, 8.058, 25.508], [0.268, 6.469, 25.812], [7.848, 10.365, 22.447], [2.689, 4.83, 23.996], [8.218, 0.943, 18.791], [5.676, 1.769, 26.611], [2.255, 5.146, 21.259], [9.127, 2.494, 22.367], [8.546, 2.989, 26.312], [6.825, 6.357, 24.413], [9.2, 4.485, 21.965], [7.934, 0.899, 24.882], [1.761, 3.524, 18.531], [4.218, 4.966, 25.505], [5.412, 4.768, 21.765], [8.757, 3.954, 17.827], [1.272, 10.097, 22.26], [3.228, 8.803, 20.68], [3.375, 3.043, 25.674], [0.193, 1.173, 23.939], [9.898, 10.026, 16.889], [2.215, 2.882, 22.083], [5.447, 6.795, 25.787], [2.629, 1.174, 24.082], [1.582, 6.493, 24.242], [3.8, 1.383, 22.187], [3.966, 8.336, 17.752], [5.907, 4.322, 26.291], [4.972, 10.238, 22.008], [6.262, 8.446, 18.488], [8.71, 6.041, 20.117], [8.292, 7.511, 21.301], [6.736, 2.836, 25.372], [9.596, 2.023, 13.551], [3.125, 10.263, 11.765], [3.954, 4.558, 20.221], [0.43, 4.32, 17.03], [6.566, 5.465, 14.814], [8.691, 8.31, 16.221], [3.674, 6.149, 18.528], [1.092, 0.659, 16.174], [2.273, 4.611, 13.922], [6.542, 0.573, 20.597], [6.728, 6.629, 17.509], [1.298, 0.813, 18.319], [6.346, 9.328, 16.656], [6.166, 3.35, 17.113], [2.348, 6.507, 14.786], [4.366, 9.336, 15.793], [10.251, 2.393, 16.501], [3.042, 1.138, 20.272], [5.174, 10.194, 19.122], [8.06, 2.049, 16.962], [2.468, 3.708, 15.777], [7.173, 4.966, 18.809], [4.159, 2.559, 16.81], [0.405, 4.131, 20.829], [8.848, 9.312, 14.314], [0.134, 4.382, 14.472], [5.556, 2.391, 13.344], [5.308, 8.339, 23.701], [10.317, 1.079, 20.367], [8.356, 8.674, 18.593]]}, "structure_after_r2SCAN": {"cell_angstrom": [10.5, 10.5, 32.0], "elements": "Si Si O O Si O Si O Si Si O O O O O O Si O O Si O O Si O O O O O Si O O O O Si O O Si Si O O Si O Si Si O O Si Si O O O O O O Si O O O O O O O Si O O Si O Si Si O O Si O O O O O O Hf O Hf O O O Hf O O O O O O O Hf O O Hf O O O Hf O Hf Hf Hf Hf O Hf O Hf Hf O Hf O O O O O Hf O O Hf Hf O O Hf Hf O O O O O O O O O Hf Hf O O O Hf O Hf Hf O O O Bi Bi Bi Bi Bi Bi Bi O O O O O Bi O O O Bi O Bi Bi O O O Bi O O O", "tags": "010100001110000111011110010011111110011000011100010101100011100111101110222111122111211111221222111121221221211221212112212121111211122211211112111111111111111111111111111111", "positions_angstrom": [[4.026, 0.804, 6.358], [9.333, 3.499, 10.799], [7.85, 9.579, 5.512], [6.865, 7.221, 10.351], [6.425, 9.243, 6.27], [7.815, 1.216, 8.726], [9.622, 6.257, 6.187], [5.628, 2.714, 9.005], [0.972, 7.684, 15.043], [2.726, 1.334, 11.532], [7.972, 3.879, 14.482], [0.784, 2.546, 5.667], [5.471, 4.987, 5.718], [0.204, 5.222, 5.487], [9.85, 6.064, 7.806], [4.472, 6.858, 8.979], [6.898, 2.05, 9.764], [2.202, 9.609, 9.436], [6.724, 6.075, 7.779], [6.049, 6.402, 9.235], [10.189, 4.435, 9.819], [3.495, 4.757, 10.251], [9.395, 3.665, 13.737], [9.876, 7.841, 5.84], [8.093, 5.905, 5.678], [4.87, 4.302, 13.922], [2.8, 4.302, 5.606], [1.184, 4.244, 7.68], [7.212, 7.543, 11.949], [6.343, 1.02, 10.933], [1.642, 6.264, 9.243], [2.305, 1.627, 9.938], [3.903, 2.326, 11.972], [4.731, 4.08, 9.318], [5.935, 4.956, 9.92], [3.598, 0.368, 7.891], [8.024, 10.09, 8.635], [3.158, 6.342, 9.85], [1.623, 9.04, 15.644], [4.524, 2.376, 6.202], [1.084, 0.961, 5.97], [5.212, 10.276, 5.886], [9.383, 9.387, 6.082], [9.662, 8.845, 13.015], [9.35, 4.251, 12.221], [4.894, 9.454, 10.126], [1.238, 4.073, 6.068], [2.177, 0.593, 8.68], [4.113, 4.438, 7.859], [6.42, 9.005, 12.194], [6.049, 7.687, 5.871], [0.456, 7.985, 13.507], [2.629, 0.649, 5.489], [7.776, 9.601, 10.131], [10.386, 1.276, 12.321], [6.734, 9.429, 7.872], [9.28, 9.691, 7.687], [1.032, 0.646, 7.558], [7.802, 3.23, 10.375], [1.464, 1.635, 12.516], [3.088, 7.593, 10.934], [10.432, 10.447, 5.389], [4.257, 4.004, 6.301], [9.961, 2.003, 10.931], [-0.284, 7.183, 15.953], [3.326, 9.172, 10.543], [8.806, 7.869, 12.038], [0.467, 5.274, 8.7], [6.302, 9.868, 10.835], [6.736, 6.461, 13.002], [10.162, 10.196, 12.214], [6.55, 6.152, 6.185], [5.06, 9.768, 25.801], [7.526, 8.349, 24.458], [2.51, 9.891, 25.914], [6.343, 8.776, 20.608], [4.792, 2.728, 21.752], [9.398, 9.01, 20.936], [9.507, 10.203, 18.911], [10.033, 9.919, 25.957], [9.362, 1.345, 25.604], [3.534, 6.28, 22.012], [-0.178, 8.282, 23.988], [0.838, 9.114, 19.174], [9.129, 4.682, 25.471], [0.919, 6.628, 22.168], [6.992, 4.348, 21.228], [6.132, 6.696, 22.245], [4.886, 7.016, 19.717], [-0.197, 4.533, 23.799], [2.622, 6.549, 25.842], [7.55, 4.497, 24.287], [4.546, 8.039, 21.62], [0.126, 3.008, 25.75], [7.995, 6.374, 25.932], [6.282, 9.953, 24.231], [1.658, 6.517, 19.695], [4.426, 1.509, 14.996], [5.029, 4.804, 23.815], [1.04, 2.326, 20.027], [5.09, 1.292, 23.995], [0.949, 8.362, 21.045], [3.765, 8.231, 25.352], [1.455, 3.004, 24.225], [9.346, 0.534, 22.224], [2.278, 8.258, 23.938], [1.166, 9.954, 24.308], [3.096, 0.34, 16.994], [3.817, 1.045, 25.605], [2.736, 10.05, 18.918], [8.597, 6.33, 22.747], [9.187, 8.024, 25.509], [-0.065, 6.434, 25.813], [7.513, 10.224, 22.458], [2.355, 4.796, 23.997], [8.119, 1.26, 18.682], [5.343, 1.735, 26.612], [1.882, 5.162, 21.139], [8.676, 2.379, 22.472], [8.212, 2.954, 26.313], [6.491, 6.323, 24.414], [8.844, 4.344, 22.11], [7.601, 0.864, 24.883], [1.405, 3.7, 18.696], [3.884, 4.932, 25.506], [5.085, 4.773, 21.734], [8.521, 4.226, 17.646], [0.912, 10.046, 22.267], [2.884, 8.795, 20.671], [3.041, 3.009, 25.675], [-0.139, 1.14, 23.939], [9.646, 10.144, 16.84], [1.902, 2.881, 22.073], [5.114, 6.761, 25.788], [2.295, 1.14, 24.083], [1.248, 6.458, 24.243], [3.491, 1.424, 22.188], [3.662, 8.358, 17.761], [5.573, 4.287, 26.292], [4.648, 10.265, 21.956], [5.94, 8.515, 18.437], [8.243, 6.391, 19.87], [7.93, 7.566, 21.356], [6.402, 2.802, 25.373], [9.611, 2.023, 13.553], [3.095, 10.252, 11.756], [3.648, 4.573, 20.199], [0.212, 4.478, 17.051], [6.437, 5.355, 14.917], [8.438, 8.461, 16.141], [3.377, 6.2, 18.487], [0.895, 0.713, 16.145], [2.274, 4.69, 14.007], [6.204, 0.529, 20.63], [6.41, 6.75, 17.462], [0.988, 0.928, 18.333], [5.969, 9.436, 16.616], [5.907, 3.724, 16.566], [2.155, 6.537, 14.997], [4.031, 9.377, 15.765], [10.091, 2.532, 16.526], [2.71, 1.132, 20.3], [4.853, 10.277, 19.102], [7.971, 2.233, 16.84], [2.49, 3.77, 15.868], [6.932, 5.132, 18.763], [4.076, 2.63, 16.785], [-0.02, 4.118, 20.919], [8.795, 9.39, 14.249], [0.141, 4.37, 14.484], [5.465, 2.353, 13.391], [4.932, 8.37, 23.681], [9.992, 1.105, 20.444], [7.956, 8.97, 18.502]]}, "run_times": ["melt and quench of 2 cells with the learned potential PET-MAD, 64 runs (174 atoms): 2,103 to 5,799 s each on 4 vCPUs (AMD EPYC, Intel Xeon).", "r²SCAN relaxation, 127 runs (174 atoms): 125 to 728 s each on 16 vCPUs (AMD EPYC, Intel Xeon).", "HSE06 single point, 4 runs (174 atoms): 515 to 901 s each on 16 vCPUs (AMD EPYC)."]}